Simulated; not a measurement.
{"formula": "Mg4Ni", "space_group": "I4/m", "property": "surface energy and work function", "of": {"face": "(1 0 0)", "termination": "Mg, with Mg at 1.46 Å beneath it as cut"}, "method": {"name": "r²SCAN on a slab", "program": "dft", "known_error": "In our r²SCAN tests, work functions were 0.2 eV too low on average and up to 0.7 (37 faces of 16 crystals), and five elements' mean surface energies within 21% of measurement; compounds' are untested."}, "notes": ["The surface stress is rough: in our test on one face of a metal, it went from 0.8 to 1.9 N/m with the mesh and the thickness.", "The cut isn't flat, but goes round some atoms.", "The cut breaks 49.5 Mg–Mg (3.10 to 3.11 Å) bonds per nm², for the two new faces together.", "The slab is bare and stoichiometric. A learned potential (PET-OMat) chose its cut and starting positions, from which r²SCAN relaxed it. A reconstruction may have been missed, and no other thickness was tried."], "values": {"surface_energy_J_per_m2": 0.95, "work_function_eV": 3.28, "tensile_surface_stress_averaged_over_directions_N_per_m": 1.3, "outer_atoms_move_out_from_slab_middle_A": {"Mg": -0.03}}, "structure": {"cell": {"a": 7.66, "c": 3.168}, "sites": [["Mg", "8h", 0.2334, 0.4237, 0], ["Ni", "2a", 0, 0, 0]], "relaxed_in": "r²SCAN", "starting_structure": "a calculated one from the Alexandria database", "slab": {"atoms": 20, "thickness_A": 15.3, "surface_cell": {"a": 3.17, "b": 7.66, "gamma": 90.0}}}, "ground_state": {"method": "r²SCAN", "program": "dft", "energy_above_hull_meV_per_atom": 21, "magnetic_order": "none"}, "run_times": {"this_property": ["The learned potential PET-OMat, first guess at the structure, which DFT may not use (5 atoms): 14 s on 4 vCPUs (Intel Xeon).", "The learned potential PET-OMat, screening and relaxations of candidate slabs, 3 runs (at most 112 atoms): from 30 s (1 face) to 2.8 min (13 faces) on 16 vCPUs (AMD EPYC), summing to 3.9 min.", "r²SCAN relaxation in a fixed cell, 4 runs (cell with vacuum): from 9 s (15 atoms, 84 k-points, 3 steps) to 81 s (30 atoms, 36 k-points, 4 steps) on 16 vCPUs, summing to 2.4 min.", "r²SCAN single point, 4 runs (cell with vacuum): from 24 s (15 atoms, 180 k-points) to 45 s (20 atoms, 144 k-points) on 16 vCPUs, summing to 2.4 min.", "r²SCAN single point, 3 runs (5 atoms): from 91 s (2,160 k-points) to 1.7 min (2,448 k-points) on 4 vCPUs (Intel Xeon), summing to 4.9 min.", "Together these used 2.7 vCPU-hours.", "These runs were for 4 cuts of its faces together."]}}